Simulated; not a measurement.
{"formula": "Sr3MgGa", "space_group": "Cmcm", "property": "orbital make-up of the electronic states", "method": {"name": "r²SCAN, with Löwdin's projections of the states", "program": "our DFT code", "known_error": "In our tests on 61 crystals, our DFT code and VASP agreed within 0.05 eV on a centre and 1 point on a share nine times in ten, but another choice of orbitals often changes a share by 10 to 60% of itself, and typically moves a centre by 0.1 eV, or by 0.3 for an early metal's d and 0.7 for a metal's p."}, "notes": ["Our DFT code projects the states on free atoms' orbitals, made orthogonal by Löwdin's method, and our own script averages over energy, so counts and shares are approximate.", "A shell's centre is the mean energy of the middle 80% of its filled states, over all its element's atoms, and its marks are the means around their 10% and 90% points. Its count includes its share of the bonds, so a formally empty shell has one too.", "Energies are from the Fermi level, and states are counted down to −17 eV. A shell may have gaps between its marks, so its centre is a mean and needn't be a level. Weight in a distant band can pull a mark far out, and the centre too.", "Densities of states are of both spins, and are converged to about 5%, except beside narrow peaks and in dips. Those at the Fermi level are averaged over about 0.1 eV, so beside a steep edge they take in its tail.", "The rest of the states lies in shells that aren't named, such as most elements' outer s, or in no orbital, as between the atoms. Most metals' empty p shells aren't projected on, so their neighbours' counts and shares take in part of that weight.", "The empty d shell of Sr is projected on for the shares, and not for the counts.", "The d shell of Sr is wide enough to take in part of the neighbours' states, so its weight at the Fermi level can be too high."], "values": {"filled_shells": {"Ga 4s": {"electrons_per_atom": 1.7, "centre_eV": -5.5, "lower_mark_eV": -6.0, "upper_mark_eV": -3.3}, "Ga 4p": {"electrons_per_atom": 3.5, "centre_eV": -0.92, "lower_mark_eV": -2.5, "upper_mark_eV": -0.2}}, "states_at_the_fermi_level_per_eV_per_atom": 0.69, "mean_states_per_eV_per_atom_in_ranges_from_the_fermi_level": {"−1.5 to 0 eV": 0.77, "−0.3 to 0 eV": 0.76, "0 to 0.3 eV": 0.49, "0 to 1.5 eV": 0.71}, "shares_at_the_fermi_level_percent": {"Sr 4d": 54, "Ga 4p": 27, "Ga 4s": 1, "the rest": 18}, "states_at_the_fermi_level_per_eV_per_atom_of_its_element": {"Sr 4d": 0.62, "Ga 4s": 0.019, "Ga 4p": 0.94}}, "structure": {"cell": {"a": 5.731, "b": 22.403, "c": 5.727}, "sites": [["Sr", "4c", 0, 0.0755, 0.25], ["Sr", "4c", 0, 0.2498, 0.25], ["Sr", "4c", 0, 0.4247, 0.25], ["Mg", "4c", 0, 0.6627, 0.25], ["Ga", "4c", 0, 0.839, 0.25]], "relaxed_in": "r²SCAN", "starting_structure": "a calculated one from the Alexandria database"}, "ground_state": {"method": "r²SCAN", "program": "our DFT code", "energy_above_hull_meV_per_atom": 65, "magnetic_order": "none"}, "notes_on_the_results": {"notes": ["Within 1.5 eV of the Fermi level the density of states, per eV and atom and averaged over about 0.1 eV, is highest (1.13) at −0.60 eV. It stays above half of that from −1.28 to +0.08 eV. Within 1.5 eV of the Fermi level it is lowest (0.38) at +0.30 eV."]}, "run_times": {"this_property": ["Our DFT code, r²SCAN single point with density of states, 2 runs (10 atoms, 294 k-points, 12×12×12 k-mesh for the density of states): 54 to 62 s each on 16 vCPUs (AMD EPYC).", "Of these, the runs added for the analysis of the shells (methods run: r²SCAN) used 14 vCPU-minutes.", "Of these, the runs added for the analysis of the Fermi level (methods run: r²SCAN) used 17 vCPU-minutes.", "A calculation may also rest on runs that weren't added for it."]}}